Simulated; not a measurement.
{"formula": "NaLiNpSe3", "space_group": "P2_1/m", "property": "refractive index and optical absorption", "method": {"name": "r²SCAN+rVV10 by independent particles, moved to HSE06's gap, without excitons, local fields, phonons or spin–orbit coupling", "program": "dft", "known_error": "We have no test on magnets, and in our tests on 54 other crystals with direct gaps over 1.2 eV, it missed the refractive index measured below the gap by 3% on average."}, "notes": ["In a magnet one shift for all transitions is crude, and those within an ion's own shell, which colour many such crystals, are missing. With Np, spin–orbit coupling could lower the edge by anything from almost nothing to about 1.2 eV, and no value from this spectrum is corrected for that. If p, d or f levels of Np form a band edge, spin–orbit coupling mixes them, which can brighten a weak or forbidden transition, though not one that parity forbids. r²SCAN+rVV10 misplaces the f levels of Np, so the transitions from or to them are unreliable.", "Spin–orbit coupling, which is left out, splits a partly filled f shell, and may change the gap and this spectrum markedly.", "The onsets share the error of HSE06's gap. We have no test on such magnets, and in our tests on four magnetic dioxides of actinides HSE06 missed the measured gap by 0.3 eV on average.", "The remaining notes are on the crystal's structure and ground state.", "A partly filled 5f shell has several states in r²SCAN, and a calculation can end in one that is up to 0.1 eV per atom above the lowest, with another gap and another ranking of the magnetic orders.", "The ground state's moments on neptunium are the spins alone, without the orbital moments that spin–orbit coupling brings. The real moments on neptunium, and their order, may be quite different, or they may vanish.", "r²SCAN puts the filled 5f levels of neptunium too high and the empty ones too low, so the real gap may be much wider than r²SCAN's.", "r²SCAN+rVV10 can choose the wrong magnetic order, or give one to a crystal that really has none."], "caution": "Some of these results are doubtful; see the notes after them.", "values": {"refractive_index_at_long_wavelengths": 2.5, "electronic_permittivity": 6.23, "refractive_index_at_589_nm": 3.04, "refractive_index_at_589_nm_by_polarisation": {"at 19° from a": 2.74, "along b": 3.11, "at 20° from c": 3.26}, "birefringence_at_long_wavelengths": 0.221, "birefringence_at_589_nm": 0.523, "abbe_number": null, "onset_of_direct_absorption_at_1_per_μm_eV": 2.09, "onset_above_band_gap_eV": 0.15, "onset_of_direct_absorption_at_10_per_μm_eV": 2.29, "direct_absorption_at_589_nm_per_μm": 2.2, "efficiency_of_an_ideal_solar_cell_0.5_μm_thick_by_direct_absorption_percent": 18.9}, "structure": {"cell": {"a": 7.13, "b": 4.152, "c": 9.777, "beta": 91.52}, "sites": [["Na", "2e", 0.0834, 0.25, 0.1781], ["Li", "2e", 0.7814, 0.25, 0.4831], ["Np", "2e", 0.4089, 0.25, 0.8138], ["Se", "2e", 0.089, 0.25, 0.6598], ["Se", "2e", 0.4342, 0.25, 0.3372], ["Se", "2e", 0.7282, 0.25, 0.0061]], "relaxed_in": "r²SCAN+rVV10", "starting_structure": "a calculated one from the Alexandria database"}, "ground_state": {"method": "r²SCAN+rVV10", "program": "dft", "energy_above_hull_meV_per_atom": 28, "magnetic_order": "antiferromagnetic"}, "notes_on_the_results": {"notes": ["Every transition is moved up by 1.01 eV, which makes the least direct gap 2.09 eV, as in HSE06. The band gap in HSE06 is 1.94 eV, and without phonons nothing is absorbed between the two.", "The transition across r²SCAN+rVV10's least direct gap is weak: its Kane energy 2|p|²/m is 0.02 eV, as a mean over polarisations. That is summed over the 2 transitions within about 0.03 eV of the lowest. The first transition at that point whose mean Kane energy is 1 eV or more lies 2.70 eV higher.", "The polarisations' onsets lie close together: their spread, from where one reaches 1 per μm to where all do, is 0.04 eV.", "Up to 9 eV, the mean ε₂, smoothed by 0.1 eV, has peaks of 5.8 at 5.5 eV and 7.2 at 8.5 eV.", "Light of 589 nm lies above the direct gap, so the index there is the real part of a complex one, which we haven't tested and which can change fast with the wavelength. The mean index rises by 0.0202 from 656 to 486 nm, for an Abbe number of 101.1, which doesn't count, since the crystal absorbs at or near those wavelengths.", "Sunlight (AM1.5G) offers 15.9 mA/cm² above the band gap of 1.94 eV, of which a film 500 nm thick on a mirror, with no reflection at its front, absorbs 12.6 by direct transitions. With only the radiative loss of a perfect absorber with that gap, a film's efficiency would be 18.9%.", "The remaining notes are on the crystal's structure and ground state.", "The crystal's relaxation moved far from the starting structure."]}, "run_times": {"this_property": ["HSE06 single point with band energies, 2 runs (24 atoms, 18 k-points, bands at 9 k-points, spin-polarised): 20 to 33 min each on 32 vCPUs (Intel Xeon).", "PBEsol+U single point, 2 runs (24 atoms, 4 k-points, spin-polarised): 35 to 74 s each on 4 vCPUs (Intel Xeon).", "PBEsol+U search for the lowest filling of the orbitals (24 atoms, 4 k-points, spin-polarised, light settings): 2.8 min on 4 vCPUs (Intel Xeon).", "r²SCAN+rVV10 single point with independent-particle optics, 2 runs (24 atoms, 72 k-points, spin-polarised): 16 min (1 k-point for the optics, 84 empty bands) and 44 min (154 empty bands, k·p interpolation between the k-points) on 16 vCPUs.", "Together these used 44 vCPU-hours."]}}